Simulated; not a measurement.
{"formula": "V6GaP", "space_group": "Pm-3", "property": "magnetic ground state among collinear orders", "method": {"name": "r²SCAN", "program": "dft", "known_error": "On metals of V to Ni other than oxides and halides in our tests, it told rightly whether a magnet has a net moment or is an antiferromagnet in 82 of 96, made strong magnets' net moments 14% too large on average, and gave moments to 13 of 22 that have no magnetic order. Its competing phases and elements may have used any of our builds. Put on one zero, their energies agreed within 0.13 meV per atom in nine of ten, but about one magnetic run in fifty ended in another state."}, "notes": ["The moments are spins alone, and a site's is that within a sphere whose radius is about 0.4 of its atom's shortest bond.", "Moments that are too large can reverse the polarisation's sign, as they do in iron.", "In our tests r²SCAN made most magnetic metals' net moments too large, a few by over half. A weak moment can be several times too large, and even a large one may not be real."], "caution": "Some of these results are doubtful; see the notes after them.", "structure": {"cell": {"a": 4.679}, "sites": [["V", "6f", 0.2587, 0, 0.5], ["Ga", "1a", 0, 0, 0], ["P", "1b", 0.5, 0.5, 0.5]], "relaxed_in": "r²SCAN", "starting_structure": "a calculated one, made by putting other elements into a structure from the Materials Project or the Crystallography Open Database and relaxing it with the learned potential PET-OMat"}, "values": {"magnetic_order": "ferromagnetic", "kind_of_order_is_decided_in_this_method": false, "net_moment_μB_per_formula_unit": 1.0, "magnetisation_T": 0.11, "site_moments_μB": {"V": 0.12}, "spin_polarisation_at_fermi_level_percent": -35, "list_of_orders": [{"order": "parallel spins", "energy_meV_per_magnetic_atom": 0}, {"order": "no moments", "energy_meV_per_magnetic_atom": 2.2}]}, "ground_state": {"method": "r²SCAN", "program": "dft", "energy_above_hull_meV_per_atom": 44}, "notes_on_the_results": {"notes": ["By their coarse meshes of k-points, the list's energies can be several meV off.", "The polarisation is averaged over about 0.1 eV, and is negative since it favours the minority spin.", "The magnetic order is undecided, since the lowest states are too close to rank with confidence. One of them has no moments, and the values are for another. DFT often gives a metal weak moments that the real one lacks, so this one's may not be real.", "This is the lowest state found from seven collinear starts. The list's distances and energies, per V, are from rougher runs with fewer k-points, on the structure relaxed from parallel spins. With the full k-points, and relaxed only where that promised a gain, the best other state lies 2.2 meV per V higher."]}}